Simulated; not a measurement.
{"formula": "In4Te3", "space_group": "Pnnm", "property": "relaxed structure and ground state", "method": {"name": "r²SCAN+D3", "program": "dft", "in_general": "The crystal is relaxed with density functional theory in a plane-wave PAW code, using r²SCAN+D3, with spin. That is r²SCAN, a meta-GGA functional, with the D3(BJ) correction for dispersion forces. DFT starts from a learned potential's guess (PET-MAD or PET-OMat) where that lies near the starting structure, and from the starting structure too where the guess goes far. A few collinear magnetic orders are tried wherever a moment survives, and the relaxation keeps the starting symmetry unless such an order lowers it. All this is at 0 K, for perfectly ordered crystals, without zero-point energy, spin–orbit coupling or a Hubbard U. D3 adds an attraction between pairs of atoms, whose strength goes by their elements and their numbers of neighbours. It is used with Becke–Johnson damping and without its three-body term. D4 has one, but its pair terms differ too, since they depend on charges and have other fitted numbers. In the binding between layers, chains or molecules, that difference outweighed the triples in about half of 38 crystals that we compared. For some elements the pairs' strength can change abruptly with the number of neighbours, which put steps of up to 75 meV per atom in the energies of their measured crystals as we scaled the cells. Such steps turned up with Cr, Mn, Fe, Co, Ni, Ge, Mo, Tc, Ru, Pd, In, Sn, W, Re, Tl and Pb, though seldom with some of them.", "caveats": ["Spin–orbit coupling, which is left out, may narrow or close this gap. In our tests on 257 tellurides, pooled over methods from PBE and r²SCAN to hybrids and G₀W₀, it took 0.2 eV off the gap in the median, and up to 0.6."]}, "notes": ["The dispersion term of r²SCAN+D3 can change abruptly with an atom's number of neighbours. As we scaled measured crystals' cells, this put steps of up to 5 meV per atom in the energies of some with In. We didn't check this crystal or its elements' references for such a step. One could make its cell and energy wrong."], "values": {"volume_Å3_per_atom": 32.18, "density_g_per_cm3": 6.21, "formation_energy_eV_per_atom": -0.383, "band_gap_eV": 0.34, "least_direct_gap_eV": 0.34, "magnetic_order": "none"}, "structure": {"cell": {"a": 12.846, "b": 15.754, "c": 4.452}, "sites": [["In", "4g", 0.0258, 0.1856, 0], ["In", "4g", 0.1067, 0.4294, 0], ["In", "4g", 0.1454, 0.0382, 0], ["In", "4g", 0.1554, 0.7146, 0], ["Te", "4g", 0.3525, 0.425, 0], ["Te", "4g", 0.3595, 0.0965, 0], ["Te", "4g", 0.3626, 0.776, 0]], "relaxed_in": "r²SCAN+D3", "starting_structure": "a measured one from the Crystallography Open Database", "before_relaxation": {"space_group": "Pnnm", "cell": {"a": 12.756, "b": 15.63, "c": 4.441}, "sites": [["In", "4g", 0.0248, 0.1831, 0], ["In", "4g", 0.1019, 0.4276, 0], ["In", "4g", 0.1459, 0.036, 0], ["In", "4g", 0.1551, 0.7154, 0], ["Te", "4g", 0.3519, 0.4223, 0], ["Te", "4g", 0.3605, 0.0965, 0], ["Te", "4g", 0.3626, 0.7739, 0]]}}, "measured": ["Measured at an unlisted temperature: a = 12.756 Å, b = 15.630 Å and c = 4.441 Å (Hogg and Sutherland, Acta Crystallographica B 29, 2483, 1973; COD 2106339). The relaxed volume is 1.8% larger. In the measured cell, the relaxed fractional coordinates put every atom within 0.07 Å of its measured place."], "notes_on_the_results": {"notes": ["Relaxed In₄Te₃: space group Pnnm, 28 atoms in the primitive cell, 32.18 Å³ per atom, 6.21 g/cm³", "Neighbours: In1 has 2 In at 2.78 and 2.81 Å and 4 Te (2 at 3.01 and 2 at 3.60 Å) [InTe₄, flat, with angles of 76, 94, 96 and 169°]. In2 has 5 Te (1 at 3.16, 2 at 3.31 and 2 at 3.47 Å) and 1 In at 3.53 Å [2 more Te at 3.90 Å]. In3 and In4 have 1 In at 2.78 to 2.81 Å and 3 Te at 2.83 to 2.91 Å [InTe₃, with angles of 100, 101, 103 and 106°]. Te1 has 5 In (2 at 2.85, 1 at 3.16 and 2 at 3.60 Å). Te2 has 5 In (1 at 2.90, 2 at 2.91 and 2 at 3.47 Å). Te3 has 5 In (1 at 2.83, 2 at 3.01 and 2 at 3.31 Å).", "DFT ends in this structure both from the starting structure and from a learned potential's guess.", "Formation energy: −0.383 eV per atom, from fcc In (space group Fm-3m, not its usual form) and trigonal Te (space group P3_121).", "Magnetism: no moments survive from a start with parallel spins.", "Band gap (r²SCAN+D3): 0.34 eV, direct, at Γ. Spin–orbit coupling, which is left out, may narrow or close this gap. In our tests on 257 tellurides, pooled over methods from PBE and r²SCAN to hybrids and G₀W₀, it took 0.2 eV off the gap in the median, and up to 0.6."]}, "run_times": {"this_calculation": ["The learned potential PET-MAD, first guess at the structure, which DFT may not use (28 atoms): 17 s on 4 vCPUs (AMD EPYC).", "r²SCAN+D3 single point, 4 runs (28 atoms, 12 k-points): from 20 s (light settings) to 68 s (spin-polarised) on 4 vCPUs (AMD EPYC), summing to 3.1 min.", "r²SCAN+D3 relaxation, 4 runs (28 atoms): from 15 s (12 k-points, 5 steps) to 38 s (24 k-points, 8 steps) on 16 vCPUs (AMD EPYC), summing to 98 s.", "r²SCAN+D3 single point with band energies, 2 runs (28 atoms, 24 k-points): 16 s (bands at 4 k-points) and 61 s (bands at 66 k-points) on 16 vCPUs.", "s-dftd3, D3 dispersion energies at several volumes (28 atoms): 2 s on 4 vCPUs (AMD EPYC).", "Together these used 61 vCPU-minutes."]}}